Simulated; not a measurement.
{"material": "amorphous Ga₇₉Ge₂₁ oxide", "nominal_atomic_percent": {"Ga": 30.33, "Ge": 8.06, "O": 61.61}, "how_its_cells_were_made": "The learned potential PET-MAD-S 1.6 cooled 6 melts of about 99 atoms (starting temperature 3200 to 3600 K) at 71 to 80 K/ps, with its pressure corrected to DFT's, to 45% of their starting temperature, and then to 300 K in a few ps. VASP, in r²SCAN+rVV10 without spin, then relaxed each glass's atoms and volume at 0 K. Springs kept the hot anions from pairing. So fast a quench leaves more disorder than a real glass has, and the composition may really crystallise or unmix.", "cell": "Number 2 of 6. One cell's values scatter about the glass's.", "atoms_in_the_cell": {"Ga": 30, "Ge": 8, "O": 61}, "structure": {"method": "A learned potential's quench, last relaxed in r²SCAN+rVV10 by our DFT code.", "cubic_cell_side_angstrom": 10.529, "positions_angstrom": {"Ga": [[7.14, 3.46, 1.46], [7.31, 0.59, 1.81], [1.53, 5.5, 0.6], [4.95, 5.5, 7.24], [5.84, 2.28, 6.69], [7.86, 3.6, 7.85], [7.18, 8.16, 0.78], [2.42, 9.15, 8.95], [7.85, 5.95, 3.57], [6.66, 8.78, 3.94], [2.76, 1.89, 5.53], [9.97, 4.91, 5.45], [4.88, 7.71, 9.69], [4.66, 1.09, 0.61], [9.17, 2.3, 10.23], [6.92, 0.02, 8.85], [2.79, 3.12, 2.52], [9.35, 1.02, 7.2], [1.31, 7.2, 3.4], [1.88, 9.23, 5.82], [7.09, 5.38, 9.73], [4.13, 0.53, 8.11], [10.48, 3.14, 2.53], [1.9, 1.78, 10.25], [4.48, 7.08, 4.34], [5.15, 3.96, 4.12], [9.79, 10.05, 10.28], [7.85, 6.65, 6.87], [8.05, 2.87, 4.59], [5.04, 8.61, 6.71]], "Ge": [[0.87, 3.43, 7.78], [3.35, 8.89, 1.63], [10.19, 8.73, 7.66], [9.7, 6.83, 0.98], [4.64, 5.54, 1.11], [8.91, 0.11, 4.31], [1.25, 0.02, 3.28], [1.96, 6.28, 6.38]], "O": [[7.86, 1.25, 3.42], [3.95, 8.19, 8.18], [6.41, 8.92, 9.81], [3.16, 8.3, 10.5], [2.93, 0.39, 9.61], [4.63, 10.08, 1.65], [1.92, 9.91, 1.8], [6.08, 1.93, 1.57], [3.24, 5.49, 0.09], [4.06, 1.88, 6.86], [5.43, 1.06, 9.46], [7.07, 4.25, 3.23], [9.01, 3.03, 1.43], [5.95, 3.95, 7.46], [7.4, 1.67, 7.56], [8.71, 7.94, 7.76], [1.26, 1.86, 2.92], [3.55, 2.86, 4.18], [4.75, 5.41, 5.15], [5.49, 6.09, 9.04], [0.56, 9.07, 9.21], [1.13, 5.9, 4.77], [3.08, 7.55, 5.62], [6.06, 7.05, 6.67], [1.05, 7.74, 7.0], [5.99, 4.56, 0.56], [9.21, 1.42, 5.43], [7.13, 9.34, 2.23], [6.35, 7.01, 3.53], [1.36, 4.19, 1.92], [8.19, 0.65, 0.19], [8.54, 3.81, 6.15], [7.89, 6.45, 0.51], [2.68, 10.08, 7.26], [9.84, 2.56, 8.27], [8.86, 10.33, 8.56], [10.42, 5.68, 10.35], [1.0, 7.07, 1.61], [8.65, 6.25, 5.25], [9.19, 8.55, 0.63], [3.24, 2.23, 0.95], [0.18, 1.19, 0.01], [8.12, 5.42, 8.2], [1.71, 3.35, 9.29], [1.29, 2.48, 6.4], [10.53, 10.07, 6.57], [8.05, 9.31, 4.98], [10.03, 10.47, 3.0], [1.02, 8.81, 4.19], [0.49, 5.02, 7.05], [9.66, 3.8, 3.98], [5.7, 10.19, 7.37], [5.06, 8.88, 4.83], [5.29, 7.21, 1.02], [3.09, 5.35, 7.32], [6.19, 2.62, 4.94], [9.34, 6.49, 2.68], [3.28, 7.57, 2.88], [4.2, 4.61, 2.55], [2.32, 0.28, 4.72], [7.78, 3.45, 9.79]]}}, "density": {"method": "The volume that VASP's r²SCAN+rVV10 gave after the learned potential's quench.", "known_error": "It was 4% from the measured density (root mean square) in 45 oxide glasses and dense films.", "g_per_cm3": 5.19}, "thermal_conductivity": {"method": "Calculated by the harmonic theory of Allen and Feldman, in r²SCAN+rVV10 without spin, by our plane-wave PAW DFT code. That relaxed the cell's atoms again at its volume, to 0.003 eV/Å, and found its force constants by perturbation theory, at 500 eV and Γ. They were interpolated to 4×4×4 wavevectors, with the long-ranged forces of the Born charges. A mode's diffusivity sums its couplings to the others by the heat flux, and we gave that sum's delta function a Gaussian's standard deviation of 1.2 meV, which is four spacings of the lower half of the modes. The modes have Bose–Einstein statistics, and the structure is frozen at every temperature. Anharmonicity, the long free paths of sound waves, any electrons' heat and a film's interfaces are left out.", "known_error": "It usually reads low, and it failed its check on films. For about 55 bulk oxide glasses at room temperature, it gave a median 0.8 of the measured value, and 0.65 to 1.1 for eight in ten. About a quarter of those were measured as diffusivities, which we multiplied by our own heat capacities. For 19 oxide and nitride films the median was 0.8 too, but that range was 0.5 to 1.6, and it predicted the changes between one laboratory's films no better than assuming none. In–Zn and In–Ga–Zn oxides read 0.45 to 0.75, and no oxide of Hf or Zr could be checked. Other temperatures are nearly unchecked, and the cold values can be much lower still, as Si₃N₄'s was at 100 K.", "at_300_k_w_per_m_k": 0.875, "along_x_y_and_z_at_300_k_w_per_m_k": [0.942, 0.824, 0.859], "by_temperature_w_per_m_k": {"100 K": 0.468, "150 K": 0.632, "200 K": 0.743, "250 K": 0.82, "300 K": 0.875, "400 K": 0.943, "500 K": 0.981, "600 K": 1.0}}, "dielectric_response": {"method": "Perturbation theory in r²SCAN+rVV10 by our DFT code, on a shifted 2×2×2 mesh, with the ions' part from the harmonic modes at Γ. One soft mode can dominate that part in a cell.", "known_error": "These weren't themselves checked against measurements. In 356 oxide cells both constants were a median 2% above those of a method in VASP, whose static constant erred by about 25% against measured oxides. That one was 1.6 to 1.8 times too high for five of nine films with much La or Zr, and only 0.4 to 0.6 of the four highest measured constants, those of Nb₂O₅, SrTa₂O₆, LaLuO₃ and a bismuth borate.", "electronic_dielectric_constant": 3.53, "static_dielectric_constant": 12.6, "mean_born_charges_e": {"Ga": 3.02, "Ge": 3.52, "O": -1.95}}, "run_times": ["r²SCAN+rVV10 relaxation, perturbation theory with a field and Allen–Feldman sums in our DFT code (99 atoms): 550 s on 16 vCPUs (AMD EPYC)."]}